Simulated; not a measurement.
{"formula": "HgV2(P2O7)2", "space_group": "P-1", "property": "Bader charges", "method": {"name": "r²SCAN+U (U = 1 eV on V), with Bader's analysis of the density", "program": "our DFT code", "known_error": "In our tests on over 100 crystals, our DFT code's and VASP's mean charges of an element differed by 0.01 e in the median, and by about 0.3 e at most, in perchlorates, where our DFT code's match a calculation with all the electrons."}, "notes": ["Sites are numbered by element in the order of the structure's list, and are given only where an element's atoms differ by 0.05 e or more.", "A Bader charge is not an oxidation state: in a salt it's usually smaller, and in an alloy it also counts how the atoms share the space.", "Our own script averages the atoms' charges, and gives any maximum of the density on a bond between two like atoms of a non-metal or metalloid to those atoms.", "The values leave out spin–orbit coupling.", "The remaining notes are on the crystal's structure and ground state.", "In our tests on oxides, the gap in r²SCAN with a U missed measured ones by 0.5 eV on average, and was about as often too wide as too narrow.", "r²SCAN+U can choose the wrong magnetic order, or give one to a crystal that really has none."], "caution": "The crystal's structure or ground state is in some doubt; see the notes after the results.", "structure": {"cell": {"a": 4.86, "b": 6.916, "c": 8.114, "alpha": 93.03, "beta": 93.28, "gamma": 106.1}, "sites": [["Hg", "1a", 0, 0, 0], ["V", "1b", 0, 0, 0.5], ["V", "1e", 0.5, 0.5, 0], ["P", "2i", 0.0286, 0.6406, 0.7577], ["P", "2i", 0.3804, 0.7576, 0.3071], ["O", "2i", 0.1234, 0.8188, 0.6589], ["O", "2i", 0.1332, 0.3034, 0.0901], ["O", "2i", 0.1737, 0.8873, 0.3108], ["O", "2i", 0.2071, 0.5317, 0.3479], ["O", "2i", 0.2673, 0.5569, 0.8169], ["O", "2i", 0.3747, 0.1918, 0.5623], ["O", "2i", 0.4702, 0.742, 0.1293]], "relaxed_in": "r²SCAN+U (U = 1 eV on V)", "starting_structure": "a measured one from the Crystallography Open Database"}, "values": {"mean_charges_e": {"Hg": 1.21, "V": 2.08, "P": 3.89, "O": -1.49}, "charges_of_unlike_sites_e": {"O1": -1.52, "O2": -1.37, "O3": -1.49, "O4": -1.6, "O5": -1.5, "O6": -1.48, "O7": -1.49}, "mean_basin_volumes_Å3": {"Hg": 22.4, "V": 7.9, "P": 2.8, "O": 15.1}}, "ground_state": {"method": "r²SCAN+U", "program": "our DFT code", "energy_above_hull_meV_per_atom": 0, "magnetic_order": "ferromagnetic", "kind_of_order_is_decided_in_this_method": false}, "notes_on_the_results": {"notes": ["The remaining notes are on the crystal's structure and ground state.", "The magnetic order is undecided, since the lowest states are too close to rank with confidence.", "The gap depends on the order: in r²SCAN+U and on the same k-points, another state, with opposed spins and no net moment, has a gap that is 0.11 eV wider."]}, "run_times": {"this_property": ["Our DFT code, r²SCAN+U single point with Bader charges (21 atoms, 192 k-points, spin-polarised): 82 s on 16 vCPUs (AMD EPYC)."]}}